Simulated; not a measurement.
{"formula": "C10H14ClNO3", "space_group": "P2_1", "property": "Bader charges", "method": {"name": "r²SCAN+rVV10, with Bader's analysis of the density", "program": "our DFT code", "known_error": "In our tests on over 100 crystals, our DFT code's and VASP's mean charges of an element differed by 0.01 e in the median, and by about 0.3 e at most, in perchlorates, where our DFT code's match a calculation with all the electrons."}, "notes": ["Sites are numbered by element in the order of the structure's list, and are given only where an element's atoms differ by 0.05 e or more.", "A Bader charge is not an oxidation state: in a salt it's usually smaller, and in an alloy it also counts how the atoms share the space.", "Our own script averages the atoms' charges, and gives any maximum of the density on a bond between two like atoms of a non-metal or metalloid to those atoms.", "The remaining notes are on the crystal's structure and ground state.", "In a crystal of molecules, the gap in r²SCAN+rVV10 was typically 35 to 45% narrower than by G₀W₀ in our tests."], "caution": "The crystal's structure or ground state is in some doubt; see the notes after the results.", "values": {"mean_charges_e": {"C": 0.27, "H": 0.2, "O": -1.2, "N": -1.15, "Cl": -0.75}, "charges_of_unlike_sites_e": {"C1": 0.39, "C2": 1.68, "C3": -0.06, "C4": -0.03, "C5": 0.02, "C6": -0.03, "C7": 0.31, "C8": 0.53, "C9": -0.04, "C10": -0.03, "H1": 0.06, "H2": 0.06, "H3": 0.03, "H4": 0.05, "H5": 0.06, "H6": 0.11, "H7": 0.12, "H8": 0.06, "H9": 0.6, "H10": 0.06, "H11": 0.49, "H12": 0.48, "H13": 0.08, "H14": 0.49, "O1": -1.16, "O2": -1.24, "O3": -1.19}, "mean_basin_volumes_Å3": {"C": 9.4, "H": 5.2, "O": 16.8, "N": 12.3, "Cl": 32.9}}, "structure": {"cell": {"a": 9.515, "b": 5.388, "c": 11.245, "beta": 110.67}, "sites": [["C", "2a", 0.0429, -0.0144, 0.1398], ["C", "2a", 0.1903, 0.6552, 0.8719], ["C", "2a", 0.1568, 0.6245, 0.5703], ["C", "2a", 0.1782, 0.5, 0.47], ["C", "2a", 0.2013, 0.9993, 0.7171], ["C", "2a", 0.2289, 0.8501, 0.6145], ["C", "2a", 0.2654, 0.8906, 0.8511], ["C", "2a", 0.2707, 0.6012, 0.4098], ["C", "2a", 0.3254, 0.9433, 0.5563], ["C", "2a", 0.3463, 0.8233, 0.4547], ["H", "2a", 0.0044, 0.9384, 0.039], ["H", "2a", 0.0306, 0.8256, 0.1947], ["H", "2a", 0.0801, 0.5451, 0.6123], ["H", "2a", 0.0812, 0.027, 0.696], ["H", "2a", 0.1227, 0.3249, 0.4361], ["H", "2a", 0.1584, 0.05, 0.1736], ["H", "2a", 0.2517, 0.0287, 0.9174], ["H", "2a", 0.2515, 0.1827, 0.7215], ["H", "2a", 0.3373, 0.5819, 0.2685], ["H", "2a", 0.3824, 0.118, 0.5892], ["H", "2a", 0.4525, 0.6825, 0.8475], ["H", "2a", 0.4731, 0.8232, 0.9861], ["H", "2a", 0.4182, 0.9046, 0.4088], ["H", "2a", 0.481, 0.9935, 0.8635], ["O", "2a", 0.044, 0.6921, 0.8412], ["O", "2a", 0.2557, 0.4629, 0.9127], ["O", "2a", 0.2813, 0.4789, 0.3081], ["N", "2a", 0.4288, 0.8424, 0.8884], ["Cl", "2a", 0.4361, 0.8396, 0.1711]], "relaxed_in": "r²SCAN+rVV10", "starting_structure": "a measured one from the Crystallography Open Database"}, "ground_state": {"method": "r²SCAN+rVV10", "program": "our DFT code", "energy_above_hull_meV_per_atom": 168, "magnetic_order": "none"}, "notes_on_the_results": {"notes": ["The basins leave out 2% of the cell, where the density is under 0.001 electrons per bohr³.", "The remaining notes are on the crystal's structure and ground state.", "The crystal's relaxation moved far from the starting structure.", "Its volume ends 6% smaller than in the measured structure from which it began. The calculation leaves out thermal and zero-point expansion."]}, "run_times": {"this_property": ["Our DFT code, r²SCAN+rVV10 single point with Bader charges (58 atoms, 80 k-points): 65 s on 16 vCPUs (Intel Xeon)."]}}